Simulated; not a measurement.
{"formula": "K2ZnSb(SH)S3", "space_group": "P-1", "property": "spin–orbit splittings at the band edges", "method": {"name": "r²SCAN with spin–orbit coupling", "program": "dft", "known_error": "In our tests on 11 semiconductors with no atom heavier than tellurium, r²SCAN's split-off energies were typically 5% under the measured ones (in Carrier and Wei, arXiv:cond-mat/0403409), while its gaps are usually too narrow, and its spin splittings have had only one test against measurement (Sakano et al., arXiv:1205.3005)."}, "notes": ["The bands, and so the gap, were made self-consistent with spin–orbit coupling, with no atom moved.", "The crystal has an inversion, which with time reversal keeps every level twofold, so no band's spins are split.", "Coordinates of k are in the reciprocal axes of the conventional cell.", "The remaining notes are on the crystal's structure and ground state.", "The gap in r²SCAN is typically 20 to 30% too narrow, by our tests."], "values": {"r²SCAN_gap_without_the_coupling_eV": 3.14, "r²SCAN_gap_with_the_coupling_eV": 3.11, "valence_top_at": "near k = (0.04, 0.13, 0.38)", "conduction_bottom_at": "zone-boundary point k = (0, 0.5, 0)", "valence_spin_splitting_meV": 0, "valence_spin_splitting_coefficient_α_eV_Å": 0, "conduction_spin_splitting_meV": 0, "conduction_spin_splitting_coefficient_α_eV_Å": 0}, "structure": {"cell": {"a": 7.101, "b": 7.383, "c": 8.703, "alpha": 78.2, "beta": 89.04, "gamma": 86.51}, "sites": [["K", "2i", 0.205, 0.154, 0.0563], ["K", "2i", 0.268, 0.8866, 0.5828], ["Zn", "2i", 0.2617, 0.6241, 0.2147], ["Sb", "2i", 0.2523, 0.395, 0.6188], ["H", "2i", 0.4009, 0.6319, 0.9069], ["S", "2i", 0.0062, 0.8049, 0.2948], ["S", "2i", 0.2192, 0.6129, 0.9501], ["S", "2i", 0.3041, 0.3216, 0.3589], ["S", "2i", 0.4956, 0.1804, 0.7573]], "relaxed_in": "r²SCAN", "starting_structure": "a calculated one from the Open Quantum Materials Database"}, "ground_state": {"method": "r²SCAN", "program": "dft", "energy_above_hull_meV_per_atom": 0, "magnetic_order": "none"}, "notes_on_the_results": {"notes": ["Without the coupling, neither edge is a threefold level that lies clear of the other bands, so no split-off energy is given."]}, "run_times": {"this_property": ["r²SCAN+SOC single point with band energies (18 atoms, 24 k-points, with a search for the band edges over many further k-points): 24 s on 16 vCPUs (AMD EPYC)."]}}